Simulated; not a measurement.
{"step": "Rh(CH3)(PF3)2* + H* → Rh(PF3)2* + CH4*", "face": "RhAl(110)", "about": "Part of a network of reactions for the thermal atomic layer deposition of RhAl on itself. The slab was cut from the crystal at rev-vdW-DF2's lattice (a = 2.990 Å), and is 6.4 Å thick, with its lowest 50% of atoms held and Al and Rh outermost. In rev-vdW-DF2 it had the lowest surface energy of 8 endings of 5 low-index faces that aren't polar, each in its smallest cell, at chemical potentials midway between those of the film's equilibria with its two neighbouring solids. In rev-vdW-DF2's tests of this slab with Cl, CO and an adatom, a finer k-mesh than the energies' moved an energy of adsorption by up to 0.04 eV (2.3%), a wider cell (where the site was the same) by 0.009 eV (0.5%), and more held layers by 0.06 eV (3.7%), where the percentages are of those energies' mean size.", "method": "Plane-wave PAW DFT in our DFT code. rev-vdW-DF2 made the structures and vibrations, from starts that learned potentials proposed, and r²SCAN+rVV10, optB88-vdW and RPBE are single points on those structures. optB88-vdW is close kin to rev-vdW-DF2, so their agreement shows little, and RPBE has no dispersion, so it binds large fragments too weakly. A star marks what is adsorbed. Each fragment is alone in its cell on a clean face, where a film that grows is crowded and rough. Energies are electronic, with no zero-point energy unless they say so. The slab is Al56Rh56, with its lowest 56 atoms held, in a cell of 1.77 nm² by 25 Å, with a dipole correction. Its k-mesh is 2×2 shifted for structures and 2×2 shifted for energies, which are extrapolated from a Gaussian smearing of 0.2 eV. Each energy had a search for lower electronic states. rev-vdW-DF2's also tested for a magnet, and the other methods have spin only where it found one. Wavenumbers are with the slab held still, so by the reduced mass the stretch of a bond to one of its atoms is too low, by up to about half where that atom is much the lighter. Reactants and products are each at their lowest found, and apart, from runs that aren't among those timed here. Atoms count as bonded within 1.22 times the sum of their covalent radii plus 0.1 Å, and hollows of different stacking aren't told apart.", "search": "The learned potential PET-MAD began 18 scans and 40 guesses with the bonds half made, and refined the lowest, which it also tried at 24 other places. Another learned potential climbed from 32 copies of the lowest tops. DFT tried 2 of the lowest paths, and a lower one may exist. Moves between sites and conformers are taken to be faster than the step. One calculator jumped between all these structures, which is the likely cause of any warning on its trajectory's energy.", "known_errors": ["Against 15 barriers of small molecules on Ru, Rh, Ir and NiAl, derived from measurements (three are those of functionals that match molecular beams, one of them RPBE), the mean absolute error was 0.41 eV (46% of the mean size) in rev-vdW-DF2, 0.50 (55%) in r²SCAN+rVV10, 0.35 (39%) in optB88-vdW and 0.16 (18%) in RPBE. On average rev-vdW-DF2 put the 7 from the gas 0.56 eV (77%) too low, the 5 splittings on the surface 0.29 eV (31%) too low and the 3 recombinations 0.28 eV (22%) too high. In rev-vdW-DF2, 29 differences between them of over 0.2 eV (0.87 on average) were 58% off, and 86% had the right sign. So rev-vdW-DF2 missed our pass mark (0.2 eV and 25%, with differences under 50% off and 85% right in sign). RPBE met it. Trends between faces are barely tested. No measured case had a halogen, a precursor or a large ligand, or was on Mo or a silicide.", "In all 26 whole reactions that were checked against tabulated enthalpies (of metal halides, carbonyls and RuO₄), all four methods put the way from the gaseous precursor to the film too far uphill, by a mean 1.6 to 1.9 eV a molecule (47% to 57% of the mean size). Their spread doesn't show this error, and how it's shared among the steps is unknown.", "A random 162 steps were searched again on PET-MAD alone, about three times as hard and from another seed. In rev-vdW-DF2 its top was over 0.1 eV lower (about 14% of a typical barrier) in 24, and that much higher in 11. Only 10 of the lower ones were converged saddles that lead to the products, and those were at most 0.5 eV lower.", "As a test of the program alone, VASP made r²SCAN+rVV10 single points on the same structures for 1099 steps of smaller fragments without spin. Its barriers differed from our DFT code's by a mean 0.004 eV (0.6% of their mean size), and by at most 0.03."], "outcome": "The top is a saddle that was converged on DFT's forces, with a negative curvature along its mode. DFT relaxations from its two sides gave the structures before and after it. Those could stop at 0.05 eV/Å, so either may be a shelf and no true minimum.", "top_above_the_reactants_eV": {"rev-vdW-DF2": 0.46, "r²SCAN+rVV10": 0.52, "optB88-vdW": 0.46, "RPBE": 0.39, "range": "0.13 eV, 28% of their mean size (0.06 eV without RPBE)"}, "reaction_energy_eV": {"rev-vdW-DF2": -0.75, "r²SCAN+rVV10": -0.67, "optB88-vdW": -0.84, "RPBE": -1.16, "range": "0.49 eV, 57% of their mean size (0.17 eV without RPBE)", "signs": "agree"}, "rates": {"about": "By transition-state theory, at kT/h over the highest in free energy of the top and the two sides, with no tunnelling, diffusion or count of equivalent paths. Where two fragments meet, a constant is per site, and is to be multiplied by both coverages. The adsorbate's atoms vibrate harmonically on a rigid slab, with imaginary modes and those under 50 cm⁻¹ raised to that, which understates the entropy of what is loosely bound.", "°C": [200, 300, 400], "forward": {"rev-vdW-DF2_zero_point_change_to_the_top_eV": -0.02, "rev-vdW-DF2_prefactor_over_the_top_at_300_°C_per_s": "1.3e+13", "log10_rate_constant_per_s": {"rev-vdW-DF2": [8.3, 9.2, 9.8], "r²SCAN+rVV10": [7.7, 8.7, 9.4], "optB88-vdW": [8.4, 9.2, 9.9], "RPBE": [9.1, 9.9, 10.4], "range": [1.4, 1.2, 1.0], "range_without_RPBE": [0.7, 0.5, 0.5]}}, "backward": {"rev-vdW-DF2_zero_point_change_to_the_top_eV": -0.11, "rev-vdW-DF2_prefactor_over_the_top_at_300_°C_per_s": "1.5e+10", "log10_rate_constant_per_s": {"rev-vdW-DF2": [-1.5, 0.5, 1.9], "r²SCAN+rVV10": [-1.4, 0.6, 2.0], "optB88-vdW": [-2.5, -0.3, 1.2], "RPBE": [-5.0, -2.4, -0.6], "range": [3.6, 3.0, 2.6], "range_without_RPBE": [1.1, 0.9, 0.8]}}}, "in_rev-vdW-DF2": {"apart": {"Rh(CH3)(PF3)2*": "Rh to 2 Al and 2 Rh", "H*": "H to 1 Al and 2 Rh", "Rh(PF3)2*": "Rh to 2 Al and 2 Rh", "CH4*": "no bond to the slab"}, "along_the_path": {"before": {"eV_against_the_top_on_the_structures_mesh": -0.31, "parting_Rh1–C2_Å": 2.21, "forming_C2–H14_Å": 2.54, "bonded": "Rh to 2 Al and 2 Rh; H to 1 Rh"}, "top": {"eV_against_the_top_on_the_structures_mesh": 0.0, "parting_Rh1–C2_Å": 2.31, "forming_C2–H14_Å": 1.58, "bonded": "Rh to 2 Al and 2 Rh; H to 1 Rh"}, "after": {"eV_against_the_top_on_the_structures_mesh": -1.26, "parting_Rh1–C2_Å": 4.21, "forming_C2–H14_Å": 1.1, "bonded": "Rh to 2 Al and 2 Rh"}}, "at_the_top": {"bonds_to_the_slab_Å": {"Rh1–Al(s)": [2.49, 2.52], "Rh1–Rh(s)": [2.91, 3.03], "H14–Rh(s)": [1.92]}, "own_bonds_Å": {"Rh1–C2": 2.31, "Rh1–P7": 2.21, "F6–P7": 1.59, "P7–F8": 1.59, "P7–F9": 1.58, "Rh1–P11": 2.24, "F10–P11": 1.59, "P11–F12": 1.59, "P11–F13": 1.59, "Rh1–H14": 1.74}, "bader_charge_e": -0.88, "bader_charges_e": {"Rh1": -0.7, "C2": -0.17, "F6": -0.82, "P7": 2.35, "F8": -0.79, "F9": -0.81, "F10": -0.79, "P11": 2.35, "F12": -0.81, "F13": -0.81}, "work_function_eV": {"clean": 5.02, "with_it": 5.13}, "d_band_centre_of_the_bonded_atoms_when_clean_eV": -1.62, "largest_move_of_a_slab_atom_Å": 0.09, "wavenumbers_cm-1": "818i 15 30 37 44 45 62 76 85 102 125 157 167 180 195 207 222 235 270 327 337 348 362 402 459 471 488 762 773 782 793 804 813 841 873 1171 1392 1418 1486 2969 3060 3081", "structure_Å": "Rh1 0.00 0.00 1.92; C2 0.13 -1.94 3.17; H3 -0.13 -1.45 4.11; H4 1.09 -2.44 3.29; H5 -0.64 -2.66 2.88; F6 -3.26 0.49 2.71; P7 -1.73 0.84 3.00; F8 -1.77 0.43 4.54; F9 -1.91 2.40 3.23; F10 1.45 0.78 4.70; P11 1.64 0.93 3.13; F12 1.97 2.48 3.14; F13 3.13 0.39 3.07; H14 0.65 -1.60 1.72; Al(s) 1.16 0.96 -0.07; Al(s) -1.37 -0.85 -0.02; Rh(s) 1.14 -1.71 -0.13; Rh(s) -1.32 1.79 -0.13"}}, "notes": ["Whatever has over nine atoms other than H is in a wider cell than the rest. Each energy is taken against its own cell's clean slab."], "run_times": ["a search for a fragment's poses with the learned potential PET-MAD (125 atoms): 868 s on 16 vCPUs (AMD EPYC).", "a search for a step's saddles with the learned potential PET-MAD (126 atoms): 1,148 s on 16 vCPUs (AMD EPYC).", "rev-vdW-DF2 search for a saddle and its ends in our DFT code, with the learned potential PET-MAD choosing the steps (126 atoms): 8,564 s on 16 vCPUs (Intel Xeon).", "rev-vdW-DF2 relaxation of a slab in our DFT code (112 atoms): 67 s on 16 vCPUs (AMD EPYC).", "rev-vdW-DF2 single point on a slab in our DFT code, with a search for lower electronic states, 3 runs (112 to 126 atoms): 44 to 814 s each on 16 vCPUs (AMD EPYC, Intel Xeon).", "r²SCAN+rVV10 single point on a slab in our DFT code, with a search for lower electronic states, 2 runs (112 to 126 atoms): 207 to 442 s each on 16 vCPUs (AMD EPYC, Intel Xeon).", "optB88-vdW single point on a slab in our DFT code, with a search for lower electronic states, 2 runs (112 to 126 atoms): 58 to 72 s each on 16 vCPUs (AMD EPYC).", "RPBE single point on a slab in our DFT code, with a search for lower electronic states, 2 runs (112 to 126 atoms): 45 to 58 s each on 16 vCPUs (AMD EPYC).", "searches for saddles and their ends with a learned potential, and not DFT (126 atoms): 25 s on one shared H100.", "rev-vdW-DF2 force constants of an adsorbate by finite differences in our DFT code, 3 runs (126 atoms): 778 to 1,208 s each on 16 vCPUs (AMD EPYC, Intel Xeon)."]}